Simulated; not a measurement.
{"material": "amorphous SiO₂/largely crystalline HfO₂ with an oxide layer of Zr, at 10.9×10¹⁴ cations/cm²", "family": "thinner and thicker dipole layers between amorphous silica and largely crystalline hafnia", "design": {"dopant": "Zr", "codopant": null, "share": 50, "cations": 12}, "added_cations_1e14_per_cm2": {"Zr": 10.88}, "method": "Learned potentials made this structure. NEP89 quenched the two films, and PET-MAD relaxed them, and then, with every mass set to 25 u, melted the middle of the stack at 5000 K, held it at 3200 K for 4.5 ps, cooled it to 1400 K in 9 ps and then to 100 K, and relaxed it. r²SCAN at 500 eV (PAW, Γ point, dipole correction) then relaxed it for up to 12 steps, towards 0.12 eV/Å. Atoms tagged 0 stayed where the potentials put them, and those tagged 2 moved as one body. The undoped stacks' and crystalline oxides' values were calculated beforehand in the DFT code, with the same PAW files. A threshold shift is the vacuum step of a blank, which is the same stack with a layer of HfO₂, less this stack's. The blank's layer has as many cations as this one. What HSE06 adds to the blank is taken from a blank with eight. No cell was tested for whether bonds still join the silica to the hafnia.", "check_against_measurements": "At this dose the method failed its check. With La, Al and Y, mean shifts from the blank were 0.37 V off, where predicting no shift gives 0.29, though the three came out in the measured order. From the stack with no layer, which wasn't the check's zero, they were 0.20 V off. The measured values were interpolated or scaled from other doses, and the other elements and quantities are unchecked at this one. No measured shift was compared for Zr.", "limits": "There is no silicon channel, gate metal or fixed charge, and the layer was put at the interface by hand. The potentials have no explicit long-range electrostatics. PET-MAD's energies favour large dipoles more than r²SCAN's do, so it probably exaggerates differences between layers. The slab's free faces can set its gap. The melt's height is fixed by an assumed volume for each oxide, which the added thickness mostly repeats.", "note": "This is one small glass. Its step scatters from glass to glass by 0.6 to 1.2 V, depending on the layer, so only the mean of many is a prediction. A state's shares are as the DFT code divides it among the atoms, and another division would give other shares.", "zero_of_the_shifts": "The blank only adds HfO₂ to HfO₂, which should shift nothing, yet its vacuum step lies 0.41 ± 0.05 V from that of the stack with no layer, for an unknown cause. So the zero of these shifts is unsure by about that much, and those from the blank were mostly more negative than the measured ones. This layer's mean shift is negative from the blank and positive from the stack with no layer, so the calculation doesn't show which way it moves a threshold.", "threshold_shift_of_all_cells_V": {"mean": -0.118, "standard_error": 0.066, "cells": 128, "mean_from_the_stack_with_no_layer": 0.292}, "r2SCAN": {"vacuum_step_hafnia_less_silica_eV": -0.938, "slab_gap_eV": 4.11, "highest_filled_state_shares": {"O": 0.94, "Si": 0.0, "Hf": 0.04, "Zr": 0.01}, "lowest_empty_state_shares": {"O": 0.36, "Si": 0.0, "Hf": 0.23, "Zr": 0.41}, "threshold_shift_V": 0.376, "largest_force_left_eV_per_angstrom": 0.118, "dopants": {"Zr": {"effective_coordination_number": 5.48, "oxygen_bond_angstrom": 2.092, "share_of_its_oxygens_on_Si": 0.29, "share_of_its_oxygens_on_Hf": 0.59}}, "Si_O_Si_bridges": 42, "oxygens_on_one_Si": 12, "O_O_bonds": 0}, "structure_from_the_learned_potentials": {"cell_angstrom": [10.5, 10.5, 31.0], "elements": "O O Si Si Si O O O Si O O Si O O Si O Si O Si Si O O O O O Si O Si O O O O Si O Si Si O O Si O O O O Si O O O O O O Si O O Si O O O O O O Si O Si O Si Si O O O Si Si O O O O O O O Hf O O Hf O Hf O Hf Hf O Hf O Hf Hf O O Hf O O O Hf O O O O O O Hf O O Hf O O Hf O O Hf O Hf O Hf O Hf Hf Hf O Hf O Hf O O O Hf O O O O O O O O O Hf O O Hf Zr Zr O O O Zr O O O Zr O Zr Zr O O O O Zr O O O O O O Zr O O O Zr O O Zr O Zr O Zr", "tags": "111000111001100110111010000111100000001000100111101011110011111010111000221111211121221112211211222122211221112111112111122122111212121122111112111111111111111111111111111111111111", "positions_angstrom": [[5.418, 8.961, 10.936], [9.626, 0.946, 10.832], [0.807, 6.627, 11.444], [5.177, 0.056, 7.17], [10.236, 8.836, 7.556], [8.065, 0.122, 8.869], [1.88, 5.743, 15.501], [1.567, 10.414, 10.926], [6.347, 2.349, 11.486], [1.141, 4.42, 7.949], [4.697, 5.555, 5.989], [0.073, 4.182, 13.206], [7.84, 2.854, 11.193], [2.021, 5.082, 5.585], [1.091, 3.98, 6.383], [1.861, 7.641, 12.142], [5.118, 8.812, 12.528], [6.965, 6.523, 7.133], [9.128, 10.155, 9.981], [4.838, 4.561, 9.805], [1.226, 6.192, 9.944], [5.476, 10.496, 8.733], [8.068, 6.876, 9.506], [4.266, 1.364, 6.771], [8.49, 2.088, 7.14], [3.159, 6.142, 6.115], [2.283, 10.496, 5.799], [5.281, 10.445, 10.282], [0.776, 5.593, 12.73], [2.238, 2.427, 11.105], [5.369, 5.798, 10.694], [9.384, 10.019, 6.76], [2.674, 8.983, 6.313], [4.204, 9.258, 6.891], [2.622, 1.268, 6.783], [8.585, 3.684, 6.796], [8.774, 4.814, 7.977], [2.877, 6.382, 7.702], [2.374, 1.067, 10.108], [6.706, 0.15, 6.564], [2.934, 7.616, 5.431], [1.292, 8.655, 7.145], [3.174, 4.706, 12.367], [8.154, 0.487, 7.291], [1.854, 2.555, 6.205], [8.341, 9.156, 10.968], [3.247, 4.607, 9.511], [6.187, 9.365, 13.603], [5.275, 3.209, 10.605], [9.471, 7.399, 7.363], [5.921, 9.968, 15.086], [7.084, 4.106, 6.206], [7.265, 7.036, 12.011], [9.15, 2.149, 11.84], [6.387, 0.812, 11.018], [4.816, 7.21, 12.823], [10.009, 3.853, 5.95], [5.543, 4.683, 8.353], [3.852, 9.78, 12.712], [9.821, 7.168, 11.428], [8.34, 7.546, 10.943], [5.762, 8.731, 16.148], [2.642, 3.193, 12.527], [2.164, 1.002, 8.343], [5.934, 6.132, 12.165], [2.068, 5.464, 8.766], [10.099, 3.47, 11.839], [3.891, 0.704, 10.414], [9.09, 1.615, 13.388], [8.352, 6.4, 7.995], [6.032, 5.204, 6.879], [10.206, 9.215, 9.136], [9.257, 3.251, 23.924], [1.752, 10.111, 23.305], [1.84, 1.64, 21.794], [7.534, 8.823, 21.802], [9.507, 10.264, 20.021], [7.057, 0.516, 15.45], [3.194, 8.512, 23.754], [1.995, 5.102, 18.197], [7.468, 4.465, 21.872], [8.722, 8.326, 20.073], [9.836, 8.595, 25.569], [5.711, 3.651, 22.547], [1.782, 1.516, 25.23], [2.963, 1.475, 23.567], [5.439, 3.535, 14.341], [4.888, 5.655, 22.652], [0.511, 3.391, 17.901], [4.011, 3.293, 23.72], [8.569, 1.332, 23.72], [0.489, 10.432, 21.547], [2.04, 10.271, 20.021], [6.693, 4.668, 24.465], [5.905, 10.397, 22.507], [2.176, 4.989, 21.642], [9.648, 6.945, 23.683], [7.095, 7.658, 25.495], [5.819, 6.532, 24.544], [6.962, 3.465, 15.843], [9.762, 10.086, 23.429], [1.387, 3.467, 23.431], [1.863, 8.563, 25.384], [6.723, 1.942, 23.042], [7.193, 8.669, 18.617], [0.509, 6.838, 25.144], [1.606, 6.727, 23.445], [9.94, 8.424, 18.241], [3.34, 5.087, 19.861], [9.8, 6.448, 19.894], [1.775, 4.942, 25.453], [3.42, 1.807, 20.251], [7.177, 3.161, 19.633], [4.492, 2.907, 16.137], [8.611, 1.627, 19.724], [7.543, 6.6, 15.969], [8.602, 5.155, 23.685], [6.992, 0.618, 20.685], [0.659, 3.355, 21.451], [9.77, 3.558, 19.796], [0.736, 6.656, 21.616], [2.906, 5.088, 23.745], [0.394, 3.3, 25.125], [4.497, 6.737, 20.049], [8.265, 8.454, 24.09], [9.778, 1.335, 25.412], [5.877, 7.339, 21.543], [10.053, 5.012, 22.043], [9.721, 1.687, 21.778], [7.262, 10.248, 24.088], [3.217, 8.526, 19.869], [9.798, 5.126, 25.465], [4.521, 4.328, 18.326], [5.279, 8.303, 23.307], [7.294, 6.766, 23.109], [1.865, 6.859, 19.918], [3.824, 6.678, 24.805], [4.19, 10.436, 23.992], [4.349, 6.76, 17.038], [10.45, 8.466, 21.407], [8.162, 4.904, 20.007], [2.823, 8.178, 21.848], [4.395, 3.576, 20.871], [0.57, 10.185, 25.018], [6.327, 7.106, 17.404], [1.968, 9.653, 12.749], [6.25, 4.92, 13.125], [1.362, 3.274, 13.619], [2.783, 8.204, 14.656], [2.768, 6.257, 13.821], [9.96, 0.06, 16.187], [1.631, 0.515, 14.104], [2.009, 8.286, 17.848], [8.808, 1.408, 15.376], [7.297, 6.719, 20.244], [3.54, 8.791, 16.445], [8.509, 4.862, 16.065], [9.488, 4.51, 14.334], [7.396, 1.181, 18.111], [4.395, 9.292, 18.381], [9.443, 2.918, 16.621], [0.531, 10.161, 17.804], [4.412, 0.08, 15.363], [4.255, 5.184, 14.794], [7.213, 5.08, 18.041], [5.11, 9.23, 20.822], [1.934, 2.967, 16.566], [10.026, 5.246, 17.414], [6.078, 3.085, 17.843], [0.022, 1.494, 18.563], [6.166, 2.249, 13.07], [2.268, 0.069, 16.798], [2.823, 1.489, 15.361], [3.667, 2.462, 13.605], [1.923, 3.16, 19.753], [0.624, 6.774, 18.232], [4.786, 1.545, 18.799], [6.06, 10.342, 19.042], [4.394, 1.205, 21.859], [3.333, 4.739, 16.555]]}, "structure_after_r2SCAN": {"cell_angstrom": [10.5, 10.5, 31.0], "elements": "O O Si Si Si O O O Si O O Si O O Si O Si O Si Si O O O O O Si O Si O O O O Si O Si Si O O Si O O O O Si O O O O O O Si O O Si O O O O O O Si O Si O Si Si O O O Si Si O O O O O O O Hf O O Hf O Hf O Hf Hf O Hf O Hf Hf O O Hf O O O Hf O O O O O O Hf O O Hf O O Hf O O Hf O Hf O Hf O Hf Hf Hf O Hf O Hf O O O Hf O O O O O O O O O Hf O O Hf Zr Zr O O O Zr O O O Zr O Zr Zr O O O O Zr O O O O O O Zr O O O Zr O O Zr O Zr O Zr", "tags": "111000111001100110111010000111100000001000100111101011110011111010111000221111211121221112211211222122211221112111112111122122111212121122111112111111111111111111111111111111111111", "positions_angstrom": [[5.312, 8.806, 10.816], [9.61, 0.923, 10.776], [0.708, 6.552, 11.268], [5.177, 0.056, 7.17], [10.236, 8.836, 7.556], [8.065, 0.122, 8.869], [1.473, 5.598, 15.063], [1.447, 10.321, 10.811], [6.205, 2.256, 11.29], [1.141, 4.42, 7.949], [4.697, 5.555, 5.989], [-0.05, 4.127, 13.014], [7.684, 2.731, 10.877], [2.021, 5.082, 5.585], [1.091, 3.98, 6.383], [1.818, 7.513, 11.901], [4.917, 8.658, 12.386], [6.965, 6.523, 7.133], [9.115, 10.122, 9.965], [4.838, 4.471, 9.787], [1.046, 6.227, 9.743], [5.476, 10.496, 8.733], [8.031, 6.872, 9.506], [4.266, 1.364, 6.771], [8.49, 2.088, 7.14], [3.159, 6.142, 6.115], [2.283, 10.496, 5.799], [5.186, 10.332, 10.26], [0.865, 5.363, 12.383], [2.101, 2.363, 10.931], [5.548, 5.443, 10.86], [9.384, 10.019, 6.76], [2.674, 8.983, 6.313], [4.204, 9.258, 6.891], [2.622, 1.268, 6.783], [8.585, 3.684, 6.796], [8.774, 4.814, 7.977], [2.877, 6.382, 7.702], [2.295, 0.961, 10.038], [6.706, 0.15, 6.564], [2.934, 7.616, 5.431], [1.292, 8.655, 7.145], [3.364, 4.332, 12.49], [8.154, 0.487, 7.291], [1.854, 2.555, 6.205], [8.345, 9.127, 10.977], [3.24, 4.745, 9.633], [5.895, 9.246, 13.518], [5.117, 2.962, 10.304], [9.471, 7.399, 7.363], [5.413, 9.865, 14.946], [7.084, 4.106, 6.206], [7.214, 7.034, 12.043], [8.973, 2.132, 11.654], [6.245, 0.654, 11.117], [4.682, 7.051, 12.692], [10.009, 3.853, 5.95], [5.543, 4.683, 8.353], [3.621, 9.571, 12.542], [9.735, 7.071, 11.477], [8.28, 7.519, 10.954], [5.204, 8.605, 15.963], [2.506, 2.942, 12.407], [2.164, 1.002, 8.343], [5.971, 6.036, 12.295], [2.068, 5.464, 8.766], [9.916, 3.444, 11.658], [3.786, 0.556, 10.397], [8.746, 1.636, 13.183], [8.352, 6.4, 7.995], [6.032, 5.204, 6.879], [10.206, 9.215, 9.136], [8.508, 3.21, 23.575], [1.002, 10.071, 22.957], [1.138, 1.598, 21.406], [6.832, 8.734, 21.454], [8.774, 10.238, 19.725], [6.473, 0.493, 15.278], [2.444, 8.471, 23.405], [1.314, 5.108, 17.832], [6.708, 4.488, 21.531], [8.015, 8.308, 19.743], [9.086, 8.554, 25.22], [4.991, 3.632, 22.259], [1.032, 1.476, 24.882], [2.213, 1.434, 23.219], [4.908, 3.52, 14.106], [4.146, 5.626, 22.338], [-0.154, 3.382, 17.537], [3.261, 3.253, 23.371], [7.819, 1.292, 23.371], [-0.238, 10.377, 21.201], [1.187, 10.129, 19.626], [5.943, 4.627, 24.116], [5.144, 10.363, 22.185], [1.43, 4.957, 21.302], [8.898, 6.904, 23.334], [6.345, 7.618, 25.146], [5.07, 6.491, 24.195], [6.403, 3.381, 15.604], [9.013, 10.046, 23.08], [0.637, 3.426, 23.082], [1.113, 8.522, 25.035], [5.974, 1.924, 22.747], [6.547, 8.724, 18.312], [-0.241, 6.797, 24.795], [0.856, 6.686, 23.096], [9.298, 8.434, 17.962], [2.593, 5.084, 19.525], [9.039, 6.406, 19.549], [1.025, 4.902, 25.104], [2.778, 1.898, 19.92], [6.478, 3.097, 19.397], [3.914, 2.863, 15.857], [7.941, 1.605, 19.412], [7.102, 6.598, 15.87], [7.852, 5.114, 23.336], [6.289, 0.58, 20.417], [-0.064, 3.312, 21.09], [9.065, 3.556, 19.428], [-0.03, 6.6, 21.274], [2.156, 5.047, 23.396], [-0.356, 3.259, 24.776], [3.736, 6.713, 19.789], [7.515, 8.414, 23.742], [9.028, 1.294, 25.063], [5.163, 7.298, 21.205], [9.3, 4.954, 21.698], [9.012, 1.674, 21.44], [6.512, 10.208, 23.739], [2.484, 8.471, 19.552], [9.049, 5.085, 25.116], [3.824, 4.235, 18.101], [4.529, 8.262, 22.958], [6.546, 6.728, 22.767], [1.113, 6.817, 19.591], [3.074, 6.638, 24.457], [3.44, 10.395, 23.643], [3.746, 6.736, 16.92], [9.718, 8.417, 21.092], [7.425, 4.868, 19.666], [2.07, 8.178, 21.511], [3.666, 3.587, 20.589], [-0.18, 10.144, 24.669], [5.768, 7.009, 17.252], [1.729, 9.501, 12.624], [6.301, 5.037, 13.489], [1.188, 3.131, 13.444], [2.37, 8.097, 14.397], [2.601, 6.196, 13.607], [9.416, 0.014, 15.912], [1.206, 0.375, 13.887], [1.349, 8.194, 17.496], [8.252, 1.322, 15.097], [6.493, 6.699, 19.744], [2.996, 8.709, 16.248], [7.908, 4.828, 15.504], [9.323, 4.614, 14.026], [6.71, 1.184, 17.832], [3.7, 9.296, 18.138], [8.869, 2.91, 16.192], [-0.05, 10.131, 17.567], [3.887, -0.052, 15.195], [3.997, 5.258, 14.788], [6.482, 4.959, 17.76], [4.405, 9.187, 20.515], [1.359, 2.907, 16.33], [9.375, 5.226, 16.987], [5.476, 3.034, 17.553], [-0.677, 1.485, 18.248], [5.969, 2.492, 12.838], [1.708, 0.02, 16.581], [2.302, 1.405, 15.182], [3.41, 2.029, 13.409], [1.225, 3.17, 19.406], [-0.108, 6.746, 17.886], [4.112, 1.514, 18.497], [5.365, 10.328, 18.777], [3.666, 1.174, 21.521], [2.771, 4.671, 16.322]]}, "run_times": ["melt and quench of 2 cells with the learned potential PET-MAD, 64 runs (180 atoms): 3,702 to 5,894 s each on 4 vCPUs (AMD EPYC, Intel Xeon).", "r²SCAN relaxation, 128 runs (180 atoms): 91 to 1,520 s each on 16 vCPUs (AMD EPYC, Intel Xeon).", "HSE06 single point, 4 runs (180 atoms): 464 to 622 s each on 16 vCPUs (AMD EPYC)."]}